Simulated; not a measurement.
{"series": "Co between the atoms in different crystals, at a charge of −1, as a scatterer of heat", "what_changes": "the host, in order of its own conductivity", "about": "These values are gathered from the members' own records, and the series may have further members that aren't given here. A pair of members is compared in the methods that have both. The methods disagree on it if two put it in opposite orders, each by more than any stated margin, and it's otherwise too close to tell if one is within that margin. Signs are counted likewise. A percentage is null where the mean size is within the margin. Agreement between methods doesn't show that they're right.", "quantities": [{"quantity": "the thermal resistivity that 1e20 defects per cm³ add at 300 K, in m K/kW", "methods_and_checks": ["Each value is from VASP's force constants in that method, our T-matrix for one defect, and phono3py's Boltzmann equation, with our own sum over the three lowest branches. HSE06 and PBEsol take part of their force constants from r²SCAN, so the three aren't independent. Scattering by free carriers is left out, and for dopants that give them the measured added resistivity is typically four times r²SCAN's. For other impurities r²SCAN's is typically off by a factor of 1.6, either way. Both missed our pass mark of 1.5. Defects nearly always lower the conductivity, so the tally of signs says little here."], "members": [{"member": "AlN", "r²SCAN": 4.71, "HSE06": 4.56, "PBEsol": 5.08}, {"member": "3C-SiC", "r²SCAN": 2.72, "HSE06": 2.64, "PBEsol": 3.01}, {"member": "diamond", "r²SCAN": 2.32, "HSE06": 2.08, "PBEsol": 2.45}], "agreement": {"all methods": {"on_each_member's_sign": {"agree": 3, "disagree": 0}, "on_each_pair's_order": {"agree": 3, "disagree": 0}}, "HSE06 against r²SCAN": {"on_each_member's_sign": {"agree": 3, "disagree": 0}, "on_each_pair's_order": {"agree": 3, "disagree": 0}, "mean_difference": -0.157, "mean_absolute_difference_as_percent_of_the_mean_size": 4.8, "mean_absolute_difference_in_changes_between_members_as_percent_of_their_mean_size": 6.7}, "PBEsol against r²SCAN": {"on_each_member's_sign": {"agree": 3, "disagree": 0}, "on_each_pair's_order": {"agree": 3, "disagree": 0}, "mean_difference": 0.263, "mean_absolute_difference_as_percent_of_the_mean_size": 8.1, "mean_absolute_difference_in_changes_between_members_as_percent_of_their_mean_size": 10.0}}}, {"quantity": "the fall in the conductivity, as a mean over directions, at 300 K with 1e20 defects per cm³, in per cent", "methods_and_checks": ["Each value is from VASP's force constants in that method, our T-matrix for one defect, and phono3py's Boltzmann equation, with our own sum over the three lowest branches. HSE06 and PBEsol take part of their force constants from r²SCAN, so the three aren't independent. Scattering by free carriers is left out, and for dopants that give them the measured added resistivity is typically four times r²SCAN's. For other impurities r²SCAN's is typically off by a factor of 1.6, either way. Both missed our pass mark of 1.5. Defects nearly always lower the conductivity, so the tally of signs says little here."], "members": [{"member": "AlN", "r²SCAN": 61.5, "HSE06": 60.4, "PBEsol": 61.0}, {"member": "3C-SiC", "r²SCAN": 56.5, "HSE06": 57.7, "PBEsol": 58.2}, {"member": "diamond", "r²SCAN": 83.9, "HSE06": 83.9, "PBEsol": 84.5}], "agreement": {"margin": 1.0, "all methods": {"on_each_member's_sign": {"agree": 3, "disagree": 0}, "on_each_pair's_order": {"agree": 3, "disagree": 0}}, "HSE06 against r²SCAN": {"on_each_member's_sign": {"agree": 3, "disagree": 0}, "on_each_pair's_order": {"agree": 3, "disagree": 0}, "mean_difference": 0.0333, "mean_absolute_difference_as_percent_of_the_mean_size": 1.1, "mean_absolute_difference_in_changes_between_members_as_percent_of_their_mean_size": 8.4}, "PBEsol against r²SCAN": {"on_each_member's_sign": {"agree": 3, "disagree": 0}, "on_each_pair's_order": {"agree": 3, "disagree": 0}, "mean_difference": 0.6, "mean_absolute_difference_as_percent_of_the_mean_size": 1.4, "mean_absolute_difference_in_changes_between_members_as_percent_of_their_mean_size": 8.0}}}]}